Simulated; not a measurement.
{"material": "amorphous In₇₉Zn₂₁ oxide", "family": "amorphous oxide semiconductors", "design": {"base": "In", "second": "Zn", "second_percent": 21, "third": null, "third_percent": 0, "fourth": null, "fourth_percent": 0}, "nominal_atomic_percent": {"In": 32.99, "O": 58.25, "Zn": 8.77}, "method": "One cell of this glass, which learned potentials quenched from the melt and DFT then relaxed. One cell's values scatter about the glass's. Springs kept the hot anions from pairing. So fast a quench leaves more disorder than a real glass has, and the composition may really crystallise or unmix. VASP then calculated the cells in r²SCAN+rVV10 at one k-point, without spin. A cell counts as relaxed if no force is over 0.15 eV/Å. A learned potential proposes how the ions follow a strain or a field, and directions in which it slides are pinned. That can leave one cell's modulus a fifth too high. The moduli are Voigt's averages, an upper bound. Neighbours are counted within 1.32 times the cation's usual distance to its three nearest anions, and their means are over the cations. The mean bond length averages each kind of bond's median. The formation energy is from the elements' crystals and molecules, whose runs had their own cutoff and k-meshes, with no correction. The electrons' responses are plain r²SCAN's. ε∞ is from our DFT code, by perturbation theory on a 3×3×3 mesh, with the cells as VASP had relaxed them. The ions' part of κ is VASP's, with Born charges from a finite field at one k-point. The spectrum is VASP's, of independent electrons on a 3×3×3 mesh, with the empty bands raised by HSE06's shift. Tauc's line is fitted where α is 30,000 to 200,000 per cm, and no gap is given where it ends well below the cells' lowest transitions. The index is at 633 nm, from our DFT code's ε∞, with that spectrum's dispersion.", "check_against_measurements": {"summary": "Against measurements on dense films and bulk glasses of oxides and oxynitrides, this method's mean error, and its root-mean-square error in a change, were: density 1% low and 5% (45 cases); Young's modulus 18% low and 21% (29 cases); index 1% high and 3% (34 cases); dielectric constant κ 3% low and 37% (76 cases); Tauc gap 13% low and 23% (31 cases, and 1 with no value). Over amorphous materials of all sorts, they were 1% high and 2% for 50 bond lengths, and 1% high and 13% for 53 coordination numbers. No formation energy or thermal conductivity was compared. Those cases had ε∞ from VASP's finite field at one k-point, so the index and κ with our DFT code's ε∞ haven't been compared with measurements.", "properties": {"density": {"bar": "met", "least_change_taken_as_resolved": "12%"}, "Young's modulus": {"bar": "missed, with an error in a change of 21% (23% among films), against a bar of 11% and 64% for predicting no change", "least_change_taken_as_resolved": "26%"}, "refractive index": {"bar": "missed, with an error in a change of 4.1% among films, against a bar of 3.5% and 19% for predicting no change", "least_change_taken_as_resolved": "7%"}, "dielectric constant κ": {"bar": "missed, with an error in a change of 37% (45% among films), against a bar of 15% and 90% for predicting no change", "least_change_taken_as_resolved": "57%"}, "mean bond length": {"bar": "missed, with an error in a change of 2.7% among films, against a bar of 2% and 22% for predicting no change", "least_change_taken_as_resolved": "4%"}, "mean coordination number": {"bar": "missed, with an error in a change of 13% (15% among films), against a bar of 10% and 69% for predicting no change", "least_change_taken_as_resolved": "17%"}}}, "atoms_in_the_cell": {"In": 34, "O": 60, "Zn": 9}, "density_g_per_cm3": 6.837, "youngs_modulus_gpa": 121.498, "mean_coordination": 5.442, "mean_bond_length_angstrom": 2.139, "formation_energy_ev_per_atom": -1.759, "static_dielectric_constant": 16.985, "refractive_index": 2.218, "bulk_modulus_gpa": 120.957, "shear_modulus_gpa": 45.587, "electronic_dielectric_constant": 4.583, "hse06_gap_between_levels_at_gamma_ev": 1.986, "failures": [], "structure_from_the_learned_potential": {"cubic_cell_side_angstrom": 11.003, "positions_angstrom": {"In": [[2.189, 0.72, 1.491], [9.895, 8.88, 3.674], [1.397, 7.867, 6.705], [0.783, 2.268, 6.938], [0.143, 1.791, 9.808], [10.537, 10.234, 0.926], [4.476, 8.511, 5.705], [8.216, 2.158, 0.754], [1.876, 4.167, 1.705], [0.626, 5.433, 8.642], [5.406, 0.532, 10.711], [9.132, 4.634, 2.457], [7.2, 10.682, 3.26], [10.609, 1.686, 3.85], [6.816, 6.873, 3.086], [8.124, 5.457, 10.442], [6.134, 3.278, 9.009], [4.083, 5.838, 4.469], [7.743, 8.62, 0.614], [8.93, 3.253, 7.269], [7.56, 8.797, 6.038], [2.408, 8.757, 10.197], [3.499, 0.323, 8.036], [1.988, 10.243, 4.595], [5.315, 4.255, 1.623], [6.754, 5.933, 7.123], [10.058, 10.638, 6.72], [5.847, 0.786, 6.129], [3.159, 2.564, 4.446], [9.332, 8.085, 8.737], [5.668, 8.729, 9.127], [6.806, 3.426, 4.752], [1.664, 7.398, 2.732], [0.702, 4.709, 4.889]], "O": [[6.484, 4.127, 10.975], [6.268, 8.845, 2.24], [4.729, 3.943, 5.043], [3.952, 2.928, 2.451], [5.691, 10.841, 7.927], [4.887, 6.211, 2.335], [10.93, 9.018, 7.615], [1.689, 1.279, 8.483], [7.812, 4.548, 8.543], [0.583, 0.603, 5.515], [10.33, 3.071, 5.595], [6.769, 9.996, 10.362], [8.335, 9.802, 7.75], [5.881, 7.959, 7.241], [8.331, 6.613, 1.428], [8.343, 7.682, 4.351], [4.295, 7.296, 9.813], [5.817, 6.823, 4.975], [7.38, 7.389, 9.81], [1.778, 7.296, 8.801], [3.254, 6.797, 6.316], [3.934, 10.041, 9.624], [3.507, 4.667, 0.435], [0.836, 5.888, 1.288], [10.21, 5.67, 3.838], [9.668, 8.786, 10.689], [9.808, 0.993, 0.082], [6.044, 9.902, 5.04], [10.998, 8.364, 1.987], [3.129, 0.666, 3.622], [2.535, 4.484, 8.601], [0.523, 0.108, 2.717], [2.899, 9.727, 6.519], [1.198, 3.054, 3.379], [8.008, 4.747, 5.818], [8.509, 7.147, 7.018], [6.25, 1.446, 4.163], [10.802, 3.518, 8.508], [0.233, 6.006, 6.562], [2.246, 5.576, 3.62], [3.936, 1.691, 6.438], [9.774, 1.303, 7.905], [7.021, 4.596, 2.999], [5.123, 4.827, 7.879], [6.599, 1.042, 1.533], [0.738, 8.499, 4.674], [8.966, 2.486, 2.898], [1.655, 2.452, 0.323], [2.112, 3.583, 5.965], [10.065, 6.293, 9.735], [4.14, 10.954, 1.322], [9.25, 3.978, 0.503], [8.758, 9.918, 2.128], [1.367, 10.465, 10.95], [7.213, 1.685, 9.863], [8.905, 10.362, 4.917], [3.352, 8.635, 3.804], [6.993, 2.424, 6.782], [4.423, 2.044, 9.54], [2.931, 8.092, 1.139]], "Zn": [[9.345, 6.22, 5.513], [3.969, 6.541, 0.539], [10.447, 7.018, 0.575], [7.65, 0.197, 8.802], [4.932, 1.238, 2.646], [4.325, 9.112, 2.148], [3.028, 3.302, 10.059], [3.779, 3.688, 7.032], [3.593, 6.193, 8.358]]}}, "structure_relaxed_by_dft": {"cubic_cell_side_angstrom": 10.981, "positions_angstrom": {"In": [[2.188, 0.725, 1.49], [9.883, 8.887, 3.665], [1.395, 7.845, 6.688], [0.833, 2.283, 6.92], [0.13, 1.783, 9.797], [10.52, 10.204, 0.922], [4.47, 8.501, 5.696], [8.194, 2.152, 0.77], [1.869, 4.147, 1.705], [0.618, 5.416, 8.623], [5.404, 0.527, 10.692], [9.14, 4.626, 2.44], [7.196, 10.674, 3.258], [10.561, 1.651, 3.862], [6.812, 6.856, 3.076], [8.1, 5.445, 10.42], [6.123, 3.263, 8.978], [4.076, 5.833, 4.46], [7.727, 8.609, 0.61], [8.912, 3.242, 7.257], [7.54, 8.785, 6.025], [2.404, 8.742, 10.179], [3.491, 0.328, 8.035], [1.977, 10.215, 4.579], [5.302, 4.238, 1.623], [6.744, 5.921, 7.108], [10.042, 10.639, 6.723], [5.834, 0.788, 6.123], [3.156, 2.555, 4.432], [9.312, 8.065, 8.714], [5.673, 8.738, 9.094], [6.81, 3.421, 4.728], [1.653, 7.364, 2.722], [0.692, 4.692, 4.873]], "O": [[6.451, 4.139, 10.938], [6.262, 8.827, 2.238], [4.733, 3.933, 5.01], [3.926, 2.906, 2.431], [5.678, 10.81, 7.913], [4.881, 6.202, 2.327], [10.903, 8.995, 7.583], [1.643, 1.218, 8.459], [7.802, 4.536, 8.526], [0.597, 0.605, 5.527], [10.31, 3.046, 5.603], [6.781, 9.99, 10.341], [8.309, 9.776, 7.721], [5.864, 7.94, 7.221], [8.325, 6.608, 1.422], [8.328, 7.701, 4.337], [4.293, 7.302, 9.781], [5.823, 6.804, 4.964], [7.356, 7.372, 9.777], [1.764, 7.282, 8.785], [3.248, 6.781, 6.299], [3.93, 10.029, 9.619], [3.492, 4.663, 0.437], [0.79, 5.842, 1.304], [10.196, 5.673, 3.825], [9.644, 8.782, 10.649], [9.789, 0.994, 0.115], [6.031, 9.89, 5.018], [10.976, 8.344, 1.978], [3.129, 0.656, 3.621], [2.521, 4.465, 8.574], [0.531, 0.083, 2.734], [2.891, 9.709, 6.511], [1.17, 3.025, 3.374], [7.998, 4.736, 5.8], [8.493, 7.132, 7.003], [6.237, 1.453, 4.161], [10.786, 3.488, 8.481], [0.229, 5.985, 6.545], [2.245, 5.542, 3.603], [3.914, 1.694, 6.428], [9.642, 1.268, 7.97], [7.021, 4.593, 2.972], [5.116, 4.824, 7.864], [6.584, 1.041, 1.547], [0.732, 8.469, 4.665], [8.931, 2.484, 2.916], [1.643, 2.448, 0.32], [2.125, 3.601, 5.938], [10.036, 6.27, 9.709], [4.124, 10.919, 1.309], [9.231, 3.958, 0.491], [8.74, 9.912, 2.117], [1.366, 10.454, 10.923], [7.187, 1.693, 9.872], [8.911, 10.415, 4.884], [3.344, 8.603, 3.801], [6.96, 2.427, 6.794], [4.407, 2.033, 9.513], [2.912, 8.067, 1.138]], "Zn": [[9.326, 6.219, 5.497], [3.988, 6.532, 0.52], [10.415, 7.002, 0.569], [7.729, 0.25, 8.784], [4.914, 1.211, 2.647], [4.321, 9.077, 2.141], [3.029, 3.302, 10.039], [3.79, 3.692, 7.005], [3.589, 6.179, 8.344]]}}, "run_times": ["melt and quench on the learned potential PET-MAD-S 1.6, 6 runs (98 to 103 atoms): 6,493 to 7,800 s each on 4 vCPUs (AMD EPYC, Intel Xeon).", "r²SCAN response to a field in our DFT code, 4 runs (103 atoms): 28 to 35 s each on one H100."]}